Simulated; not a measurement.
{"formula": "Ti6CuC4", "space_group": "Cmcm", "property": "electric field gradients and quadrupole couplings", "method": {"name": "r²SCAN", "program": "dft", "known_error": "In our tests on 74 crystals, 83 quadrupole couplings of various elements lay typically 10% from the measured ones, and within 25% four times in five, though small ones can be far off."}, "notes": ["The gradients are for atoms at rest. Vzz is the tensor's principal value of largest size. A coupling is the size of eQVzz/h, for the isotope's tabulated quadrupole moment Q (Stone, IAEA, INDC(NDS)-0833, 2021). A site's number counts its element's sites in the structure's order."], "caution": "Some of these results are doubtful; see the notes after them.", "structure": {"cell": {"a": 3.094, "b": 10.277, "c": 16.222}, "sites": [["Ti", "4a", 0, 0, 0], ["Ti", "4c", 0, 0.1527, 0.25], ["Ti", "8f", 0, 0.2747, 0.5777], ["Ti", "8f", 0, 0.4633, 0.1508], ["Cu", "4c", 0, 0.8414, 0.25], ["C", "8f", 0, 0.0909, 0.1227], ["C", "8f", 0, 0.3614, 0.0403]], "relaxed_in": "r²SCAN", "starting_structure": "a calculated one from the Alexandria database"}, "values": {"sites": {"Ti1": {"Vzz_1e21_V_per_m2": -1.41, "asymmetry": 0.75, "isotope": "49Ti", "quadrupole_coupling_size_MHz": 8.45, "highest_NQR_line_MHz": 1.7}, "Ti2": {"Vzz_1e21_V_per_m2": -5.97, "asymmetry": 0.07, "isotope": "49Ti", "quadrupole_coupling_size_MHz": 35.6, "highest_NQR_line_MHz": 7.63}, "Ti3": {"Vzz_1e21_V_per_m2": 2.66, "asymmetry": 0.05, "isotope": "49Ti", "quadrupole_coupling_size_MHz": 15.9, "highest_NQR_line_MHz": 3.4}, "Ti4": {"Vzz_1e21_V_per_m2": 0.92, "asymmetry": 0.8, "isotope": "49Ti", "quadrupole_coupling_size_MHz": 5.51, "highest_NQR_line_MHz": 1.1}, "Cu": {"Vzz_1e21_V_per_m2": -4.35, "asymmetry": 0.32, "Vzz_axis": "along c", "isotope": "63Cu", "quadrupole_coupling_size_MHz": 23.1, "highest_NQR_line_MHz": 11.8}, "C1": {"Vzz_1e21_V_per_m2": -0.32, "asymmetry": 0.54}, "C2": {"Vzz_1e21_V_per_m2": -0.72, "asymmetry": 0.52}}}, "ground_state": {"method": "r²SCAN", "program": "dft", "energy_above_hull_meV_per_atom": 28, "magnetic_order": "none"}, "notes_on_the_results": {"notes": ["By Löwdin's projections, Cu's d orbitals hold 9.61 electrons, and dxy + dx²−y² − (dxz + dyz)/2 − dz² is −0.02, with z along the axis of Vzz. These counts move charge from anions to cations, so they compare only between sites with like neighbours, and to about 0.03 electron. A positive imbalance makes Vzz more positive, but uneven p orbitals, which aren't counted, often outweigh it.", "At Ti1, Ti2, Ti3, Ti4, C1 and C2, a coarser mesh of k-points may change the gradient by up to a quarter, or by 0.04 × 10²¹ V/m² where it is small.", "Where the asymmetry is near 1, Vzz's sign and axis say little."]}, "run_times": {"this_property": ["r²SCAN single point with electric field gradients, 2 runs (22 atoms): 10 s (441 k-points) and 54 s (768 k-points) on 16 vCPUs.", "r²SCAN single point (22 atoms, 441 k-points): 56 s on 16 vCPUs (Intel Xeon).", "Together these used 32 vCPU-minutes."]}}